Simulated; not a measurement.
{"formula": "YPtGa", "space_group": "Pnma", "property": "optical response and colour of a metal", "method": {"name": "r²SCAN", "program": "dft", "known_error": "In our tests on 21 metals, its reflectance near 633 nm missed the measured one by 4 percentage points in the median, but by 19 to 28 in copper, TiN and AuAl₂, and in an earlier test by 38 in VN."}, "notes": ["The spectrum is that of independent particles, without local fields or spin–orbit coupling. The free electrons' damping isn't calculated, but taken as 0.1 eV. The transitions between bands are smeared by 0.1 eV, and their lifetimes, which would smooth peaks and dips, are left out.", "A reflectance is a flat surface's at normal incidence, and the colour is that of its mirror reflection in daylight. They and ε are means over polarisations. The film is free-standing and has that mean ε, and the sunlight is AM1.5G. The sphere is far smaller than the wavelength, and a value for a range is a mean over photon energy.", "The lowest plasmon is taken as the first energy at which ε₁ rises through zero with an ε₂ under 2, or under 5 if that zero is sharp. The strongest peak of energy loss can lie far higher. Over 8 eV ε₁ often grazes zero, so the plasmon can be many eV wide, and another zero could have counted. Its energy hasn't been tested against measurement."], "caution": "The crystal's structure or ground state is in some doubt; see the notes after the results.", "values": {"unscreened_plasma_energy_of_free_electrons_eV": 4.09, "least_unscreened_plasma_energy_over_polarisations_eV": 3.4, "polarisation_of_plasmon_and_onset": "along a", "lowest_plasmon_eV": 14.25, "interband_onset_eV": null, "reflectance_percent": {"450 nm": 42, "550 nm": 47, "633 nm": 52, "650 nm": 52}, "permittivity_at_633_nm": {"ε1": -2.2, "ε2": 13}, "interband_ε2": {"0.5 eV": 76, "0.75 eV": 57, "1 eV": 34, "1.25 eV": 22, "1.5 eV": 14, "2 eV": 13, "3 eV": 9.9, "5 eV": 7.3}, "plasmonic_quality_−ε1/ε2_at_633_nm": 0.16, "colour_CIELAB": {"L*": 74, "a*": 3, "b*": 6, "C*": 7}, "sunlight_absorbed_by_an_opaque_piece_percent": 42, "daylight_through_a_10_nm_film_percent": 36, "width_of_hyperbolic_range_eV": 0.0, "absorption_of_a_small_sphere_in_water_um2_per_um3": {"400 to 700 nm": 21, "700 to 1350 nm": 6.9}, "mean_interband_ε2_from_800_to_2500_nm": 38}, "structure": {"cell": {"a": 6.942, "b": 4.419, "c": 7.605}, "sites": [["Y", "4c", 0.0126, 0.25, 0.2008], ["Pt", "4c", 0.281, 0.25, 0.9052], ["Ga", "4c", 0.1761, 0.25, 0.5777]], "relaxed_in": "r²SCAN", "starting_structure": "a calculated one from the Materials Project"}, "ground_state": {"method": "r²SCAN", "program": "dft", "energy_above_hull_meV_per_atom": 0, "magnetic_order": "none"}, "notes_on_the_results": {"notes": ["The free electrons' plasma energy is 4.09 eV (4.4 along a, 4.4 along b and 3.4 along c). The plasmon is given for light polarised along a, where the crystal conducts best. That polarisation's ε₁ first rises through zero at 2.42 eV, but with an ε₂ of 10 that is too damped to count as a plasmon. The lowest zero that is sharp, or has little loss, is the plasmon at 14.25 eV.", "For light polarised along a, the ε₂ of the transitions between bands is already over 1 at 0.3 eV, the lowest energy that is looked at, so no onset is given. A clear window, in which it stays under 1 just above the plasmon, is looked for only where the plasmon lies under 5 eV.", "At 633 nm, by axis, ε is −3.3 + 12i along a, −5.7 + 12i along b and 2.4 + 17i along c. Depending on the polarisation, it reflects 52% along a, 57% along b and 48% along c, a contrast of 9 points.", "The absorption of a small sphere of it in water has no strong, clear peak between 0.5 and 5 eV, but rises to 58 μm² per μm³ by 5 eV. The sphere's plasmon needs ε₁ near −3.5 and a small ε₂.", "From 2.68 eV to 5.27 eV, ε₁ is negative for one polarisation and positive for another, and that is the widest of several such stretches. But to count as hyperbolic it has to be larger in size than ε₂ in both, and no such range is 0.05 eV wide. Within that stretch it comes nearest at 2.92 eV, where ε is 1.3 + 9.5i along a, 3.9 + 7.6i along b and −3.8 + 14i along c.", "The remaining notes are on the crystal's structure and ground state.", "Learned potentials relaxed some other structures of this formula and put them higher, and DFT didn't calculate them, so one may still be lower."]}, "run_times": {"this_property": ["r²SCAN single point with independent-particle optics (12 atoms, 240 k-points, 108 empty bands): 62 min on 4 vCPUs (AMD EPYC)."]}}